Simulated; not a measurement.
{"formula": "Sc4RhPd2", "space_group": "Cmmm", "property": "orbital make-up of the electronic states", "method": {"name": "r²SCAN, with Löwdin's projections of the states", "program": "our DFT code", "known_error": "In our tests on 61 crystals, our DFT code and VASP agreed within 0.05 eV on a centre and 1 point on a share nine times in ten, but another choice of orbitals often changes a share by 10 to 60% of itself, and typically moves a centre by 0.1 eV, or by 0.3 for an early metal's d and 0.7 for a metal's p."}, "notes": ["Our DFT code projects the states on free atoms' orbitals, made orthogonal by Löwdin's method, and our own script averages over energy, so counts and shares are approximate.", "A shell's centre is the mean energy of the middle 80% of its filled states, over all its element's atoms, and its marks are the means around their 10% and 90% points. Its count includes its share of the bonds, so a formally empty shell has one too.", "Energies are from the Fermi level, and states are counted down to −12 eV, or −17 for Sc 3d. A shell may have gaps between its marks, so its centre is a mean and needn't be a level. Weight in a distant band can pull a mark far out, and the centre too.", "Densities of states are of both spins, and are converged to about 5%, except beside narrow peaks and in dips. Those at the Fermi level are averaged over about 0.1 eV, so beside a steep edge they take in its tail.", "The rest of the states lies in shells that aren't named, such as most elements' outer s, or in no orbital, as between the atoms. Most metals' empty p shells aren't projected on, so their neighbours' counts and shares take in part of that weight.", "The d shell of Sc is wide enough to take in part of the neighbours' states, so its weight in the filled states and at the Fermi level can be too high."], "structure": {"cell": {"a": 6.517, "b": 9.197, "c": 4.536}, "sites": [["Sc", "4e", 0.25, 0.25, 0], ["Sc", "4h", 0.253, 0, 0.5], ["Rh", "2a", 0, 0, 0], ["Pd", "4j", 0, 0.2435, 0.5]], "relaxed_in": "r²SCAN", "starting_structure": "a calculated one from the Alexandria database"}, "values": {"filled_shells": {"Sc 3d": {"electrons_per_atom": 1.8, "centre_eV": -2.03, "lower_mark_eV": -4.3, "upper_mark_eV": -0.2}, "Rh 4d": {"electrons_per_atom": 8.4, "centre_eV": -2.7, "lower_mark_eV": -4.0, "upper_mark_eV": -1.9}, "Pd 4d": {"electrons_per_atom": 9.3, "centre_eV": -3.9, "lower_mark_eV": -4.5, "upper_mark_eV": -2.8}}, "states_at_the_fermi_level_per_eV_per_atom": 0.61, "mean_states_per_eV_per_atom_in_ranges_from_the_fermi_level": {"−1.5 to 0 eV": 0.51, "−0.3 to 0 eV": 0.68, "0 to 0.3 eV": 0.54, "0 to 1.5 eV": 1.07}, "shares_at_the_fermi_level_percent": {"Sc 3d": 62, "Pd 4d": 5, "Rh 4d": 3, "the rest": 30}, "states_at_the_fermi_level_per_eV_per_atom_of_its_element": {"Sc 3d": 0.66, "Rh 4d": 0.12, "Pd 4d": 0.11}}, "ground_state": {"method": "r²SCAN", "program": "our DFT code", "energy_above_hull_meV_per_atom": 62, "magnetic_order": "none"}, "notes_on_the_results": {"notes": ["Within 1.5 eV of the Fermi level the density of states, per eV and atom and averaged over about 0.1 eV, is highest (1.92) at +1.45 eV. Within 1.5 eV of the Fermi level it is lowest (0.29) at −1.30 eV."]}, "run_times": {"this_property": ["Our DFT code, r²SCAN single point with density of states (7 atoms, 392 k-points, 2,535-point k-mesh for the density of states): 35 s on 16 vCPUs (Intel Xeon)."]}}